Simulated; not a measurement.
{"formula": "Ba3P2", "space_group": "I-42d", "property": "refractive index and optical absorption", "method": {"name": "r²SCAN+rVV10 by independent particles, moved to HSE06's gap, without excitons, local fields, phonons or spin–orbit coupling", "program": "dft", "known_error": "In our tests on 54 crystals with direct gaps over 1.2 eV, it missed the refractive index measured below the gap by 3% on average, while Abbe numbers were about a quarter too high, and absorption near the edge was often only half the measured."}, "caution": "Some of these results are doubtful; see the notes after them.", "structure": {"cell": {"a": 9.775, "c": 29.275}, "sites": [["Ba", "16e", 0.0633, 0.1862, 0.0653], ["Ba", "16e", 0.0692, 0.188, 0.3909], ["Ba", "16e", 0.0851, 0.1622, 0.7319], ["P", "8c", 0, 0, 0.1652], ["P", "8d", 0.3783, 0.25, 0.125], ["P", "16e", 0.138, 0.2399, 0.2885]], "relaxed_in": "r²SCAN+rVV10", "starting_structure": "a calculated one from the Materials Project"}, "values": {"refractive_index_at_long_wavelengths": 3.04, "electronic_permittivity": 9.22, "refractive_index_at_589_nm": 3.5, "refractive_index_at_589_nm_by_polarisation": {"across c": 3.5, "along c": 3.52}, "birefringence_at_long_wavelengths": 0.247, "birefringence_at_589_nm": 0.021, "abbe_number": null, "onset_of_direct_absorption_at_1_per_μm_eV": 0.88, "onset_above_band_gap_eV": 0.22, "onset_of_direct_absorption_at_10_per_μm_eV": 2.13, "direct_absorption_at_589_nm_per_μm": 9.0, "efficiency_of_an_ideal_solar_cell_0.5_μm_thick_by_direct_absorption_percent": 19.8}, "ground_state": {"method": "r²SCAN+rVV10", "program": "dft", "energy_above_hull_meV_per_atom": 0, "magnetic_order": "none"}, "notes_on_the_results": {"notes": ["Every transition is moved up by 0.31 eV, which makes the least direct gap 0.66 eV, as in HSE06. That is also its band gap. The calculated cell is nearly 3 copies of a smaller one, whose bands it folds together, so the least direct gap here may be an indirect gap of that smaller cell.", "The transition across r²SCAN+rVV10's least direct gap, at Γ in this cell's folded zone, is weak: its Kane energy 2|p|²/m is 0.20 eV, as a mean over polarisations (0.30 across c and 0.00 along c). That is summed over the 2 transitions within about 0.03 eV of the lowest. The first transition at that point whose mean Kane energy is 1 eV or more lies 1.60 eV higher.", "Some polarisation reaches 1 per μm at 0.86 eV, and at 0.98 eV all of them do, a spread of 0.11 eV. By axis, it is first reached at 0.98 eV across c and 0.86 eV along c.", "Up to 8 eV, the mean ε₂, smoothed by 0.1 eV, has peaks of 3.3 at 1.1 eV, 10 at 2.6 eV and 9.1 at 4.9 eV.", "Light of 589 nm lies above the direct gap, so the index there is the real part of a complex one, which we haven't tested and which can change fast with the wavelength. The mean index rises by 0.3775 from 656 to 486 nm, for an Abbe number of 6.6, which doesn't count, since the crystal absorbs at or near those wavelengths.", "Sunlight (AM1.5G) offers 61.1 mA/cm² above the band gap of 0.66 eV, of which a film 500 nm thick on a mirror, with no reflection at its front, absorbs 55.3. With only the radiative loss of a perfect absorber with that gap, a film's efficiency would be 19.8%.", "The onsets share the error of HSE06's gap. In our tests on 27 semiconductors to which it gave under 1 eV, HSE06 missed the measured gap by 0.2 eV on average.", "The remaining notes are on the crystal's structure and ground state.", "Learned potentials relaxed some other structures of this formula and put them higher, and DFT didn't calculate them, so one may still be lower.", "In r²SCAN+rVV10, a gap as narrow as this crystal's is often half the real one, or less."]}, "run_times": {"this_property": ["HSE06 single point with band energies (40 atoms, 9 k-points, bands at 4 k-points): 68 s on 32 vCPUs (AMD EPYC).", "r²SCAN+rVV10 single point with independent-particle optics (40 atoms, 32 k-points, 517 bands, k·p interpolation between the k-points): 2.6 min on 16 vCPUs (AMD EPYC).", "r²SCAN+rVV10 single point with independent-particle optics (40 atoms, 32 k-points, 1 k-point for the optics, 173 empty bands): 2.0 min on 16 vCPUs (AMD EPYC).", "Together these used 1.8 vCPU-hours."]}}